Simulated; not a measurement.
{"material": "amorphous SiO₂/largely crystalline HfO₂ with an oxide layer of 75% P and 25% Ta", "family": "dipole layers between amorphous silica and largely crystalline hafnia", "design": {"dopant": "Ta", "codopant": "P", "share": 75}, "added_cations_1e14_per_cm2": {"P": 5.44, "Ta": 1.81}, "method": "Learned potentials made this structure. NEP89 quenched the two films, and PET-MAD relaxed them, and then, with every mass set to 25 u, melted the middle of the stack at 5000 K, held it at 3200 K for 4.5 ps, cooled it to 1400 K in 9 ps and then to 100 K, and relaxed it. r²SCAN at 500 eV (PAW, Γ point, dipole correction) then relaxed it for up to 12 steps, towards 0.12 eV/Å. Atoms tagged 0 stayed where the potentials put them, and those tagged 2 moved as one body. The undoped stacks' and crystalline oxides' values were calculated beforehand in the DFT code, with the same PAW files. A threshold shift is the vacuum step of a blank, which is the same stack with a layer of HfO₂, less this stack's. In trials with P alone, no chain of bonds joined the silica to the hafnia in 3 of 16 cells. The shift of such a cell is that of two separate faces with the oxide between them, and not of a bonded gate stack.", "check_against_measurements": "This method missed its check: for six elements, differences between mean shifts were 0.32 V off, where 0.25 was allowed and predicting no change gives 0.44. That supports a large change's direction, and not its size. The other quantities are unchecked.", "limits": "There is no silicon channel, gate metal or fixed charge, and the layer was put at the interface by hand. The potentials have no explicit long-range electrostatics. PET-MAD's energies favour large dipoles more than r²SCAN's do, so it probably exaggerates differences between layers. The slab's free faces can set its gap. The melt's height is fixed by an assumed volume for each oxide, which the added thickness mostly repeats.", "note": "This is one small glass. Its step scatters from glass to glass by 0.6 to 1.2 V, depending on the layer, so only the mean of many is a prediction. A state's shares are as the DFT code divides it among the atoms, and another division would give other shares.", "zero_of_the_shifts": "The blank only adds HfO₂ to HfO₂, which should shift nothing, yet its vacuum step lies 0.26 ± 0.05 V from that of the stack with no layer, for an unknown cause. So the zero of these shifts is unsure by about that much, and those from the blank were mostly more negative than the measured ones.", "r2SCAN": {"vacuum_step_hafnia_less_silica_eV": -3.653, "slab_gap_eV": 0.283, "highest_filled_state_shares": {"Si": 0.07, "O": 0.93, "Hf": 0.0, "Ta": 0.0, "P": 0.0}, "lowest_empty_state_shares": {"Si": 0.0, "O": 0.42, "Hf": 0.57, "Ta": 0.0, "P": 0.0}, "threshold_shift_V": 2.405, "largest_force_left_eV_per_angstrom": 0.104, "dopants": {"P": {"effective_coordination_number": 3.94, "oxygen_bond_angstrom": 1.53, "share_of_its_oxygens_on_Si": 0.09, "share_of_its_oxygens_on_Hf": 0.68}, "Ta": {"effective_coordination_number": 4.71, "oxygen_bond_angstrom": 1.927, "share_of_its_oxygens_on_Si": 0.44, "share_of_its_oxygens_on_Hf": 0.11}}, "Si_O_Si_bridges": 43, "oxygens_on_one_Si": 10, "O_O_bonds": 0}, "structure_from_the_learned_potentials": {"cell_angstrom": [10.5, 10.5, 30.0], "elements": "Si O O O O O O Si O Si O O Si O Si Si O O O O O O O Si O Si Si Si O Si O O Si O Si O O O Si Si O O O O O O Si Si O O O O O O Si Si O O O O O Si Si O O O O Si O Si O Si Hf O O Hf O O Hf Hf Hf O O Hf O O Hf O O O O O O Hf Hf O O Hf O O O O O O O O Hf O O Hf O O Hf Hf O O Hf O O O O O O Hf O Hf O O O Hf O O O Hf Hf Hf Hf O O O O O Hf Hf Ta O O O O P P O P O O O P Ta O P P O O O O O O O O O O O", "tags": "1110101010101110100110010101011000111110100101100001110011010011010000012111122211122211212122121112111211122212212212112221211112122121212122221111111111111111111111111111", "positions_angstrom": [[8.406, 2.042, 10.483], [2.426, 9.908, 11.505], [1.964, 8.642, 14.088], [4.388, 4.452, 5.979], [2.522, 0.584, 13.752], [7.135, 4.186, 5.912], [1.738, 2.066, 11.812], [8.097, 5.47, 6.288], [7.492, 2.22, 11.855], [2.338, 1.19, 5.724], [6.012, 1.42, 9.728], [5.652, 2.505, 7.356], [3.977, 7.271, 8.67], [7.636, 5.746, 10.254], [1.836, 5.725, 11.937], [0.326, 8.301, 8.348], [7.208, 8.442, 10.503], [5.387, 7.601, 7.957], [7.51, 8.94, 6.89], [4.247, 1.361, 11.777], [9.905, 7.924, 14.51], [2.685, 3.723, 7.691], [7.8, 0.941, 7.481], [0.781, 2.988, 10.887], [9.202, 10.196, 5.335], [4.722, 2.161, 10.433], [0.176, 9.542, 5.666], [0.184, 6.516, 17.562], [9.549, 5.746, 5.587], [2.744, 0.851, 12.125], [1.83, 7.233, 11.372], [5.148, 8.707, 5.695], [6.307, 1.23, 8.128], [0.181, 9.492, 7.28], [2.4, 8.563, 10.597], [5.057, 3.727, 10.746], [9.4, 8.432, 9.177], [2.889, 7.392, 7.554], [7.461, 4.75, 8.981], [5.132, 10.328, 5.951], [9.776, 2.544, 11.16], [1.743, 5.409, 5.751], [5.978, 4.854, 8.193], [3.346, 5.179, 12.053], [0.517, 6.892, 7.558], [3.482, 1.948, 9.424], [4.515, 5.275, 10.916], [0.481, 6.482, 5.984], [0.49, 7.967, 5.198], [2.345, 2.781, 5.266], [3.814, 0.568, 5.406], [3.947, 5.835, 9.525], [3.85, 8.326, 9.959], [0.978, 4.576, 11.18], [2.765, 4.144, 6.121], [6.256, 7.944, 6.626], [7.903, 3.201, 9.433], [5.576, 6.356, 11.526], [8.501, 5.274, 7.863], [8.702, 0.466, 13.313], [6.557, 0.323, 5.288], [7.849, 10.387, 6.219], [7.045, 6.95, 11.19], [1.356, 8.836, 9.437], [1.267, 0.123, 5.094], [0.98, 2.627, 9.336], [5.297, 0.058, 7.577], [2.272, 2.344, 8.437], [1.971, 1.234, 7.307], [5.749, 4.013, 6.802], [7.004, 6.656, 6.008], [8.632, 9.283, 10.303], [9.9, 2.188, 24.471], [9.894, 4.18, 20.885], [1.975, 3.207, 20.875], [6.263, 5.786, 20.744], [7.085, 10.422, 21.126], [3.502, 3.936, 24.898], [2.06, 7.435, 23.376], [4.651, 5.684, 24.464], [10.499, 6.036, 20.909], [3.608, 6.354, 17.78], [9.142, 6.259, 17.87], [9.898, 5.687, 24.479], [5.9, 5.686, 22.879], [5.942, 0.434, 24.845], [3.297, 1.752, 20.138], [0.973, 6.167, 19.011], [8.751, 7.438, 24.906], [3.675, 4.393, 16.237], [8.754, 0.444, 24.906], [4.515, 7.141, 20.66], [8.752, 3.935, 24.901], [4.649, 9.182, 24.469], [8.593, 9.522, 20.244], [0.65, 9.18, 22.894], [2.474, 8.904, 19.256], [1.384, 9.884, 17.683], [1.748, 7.291, 21.22], [0.693, 3.938, 24.844], [7.164, 7.502, 21.26], [0.824, 7.953, 16.988], [4.191, 2.956, 18.852], [3.178, 9.184, 23.082], [9.475, 2.937, 16.437], [9.73, 7.874, 20.839], [2.945, 7.044, 19.493], [8.429, 2.188, 23.082], [0.694, 0.437, 24.844], [7.315, 7.437, 23.372], [0.088, 0.733, 16.836], [3.502, 7.435, 24.896], [9.901, 9.186, 24.481], [3.384, 2.577, 17.109], [8.428, 9.189, 23.095], [3.174, 5.685, 23.08], [5.774, 0.234, 15.274], [0.657, 2.186, 22.888], [1.839, 0.546, 21.218], [5.424, 6.184, 16.078], [0.648, 5.69, 22.892], [3.181, 2.184, 23.087], [5.943, 3.942, 24.844], [5.485, 9.166, 20.9], [3.503, 0.433, 24.9], [0.967, 9.294, 20.792], [4.342, 9.523, 14.401], [7.312, 7.977, 16.949], [3.032, 6.675, 15.406], [7.316, 0.438, 23.378], [1.358, 2.917, 16.84], [8.427, 5.688, 23.091], [5.942, 7.432, 24.84], [7.23, 5.966, 17.133], [7.313, 3.938, 23.372], [0.138, 2.356, 20.838], [4.649, 2.185, 24.476], [6.205, 8.572, 19.1], [5.903, 2.192, 22.894], [8.059, 9.946, 18.32], [0.692, 7.437, 24.854], [5.903, 9.181, 22.887], [2.064, 3.935, 23.371], [2.066, 0.434, 23.373], [1.118, 7.014, 14.898], [0.562, 5.703, 16.185], [7.455, 4.196, 16.067], [7.784, 7.198, 12.654], [9.781, 0.379, 21.046], [8.052, 2.842, 15.768], [7.736, 1.617, 13.248], [8.329, 2.796, 14.191], [0.1, 2.19, 17.272], [7.155, 9.296, 14.489], [1.168, 5.888, 13.437], [0.002, 9.563, 19.085], [3.965, 5.88, 16.338], [8.573, 8.745, 13.446], [6.33, 1.361, 13.714], [6.86, 9.134, 17.824], [2.859, 9.796, 14.562], [6.414, 5.58, 18.777], [2.517, 10.03, 16.022], [4.424, 0.224, 20.627], [10.31, 2.333, 18.76], [7.149, 4.21, 21.298], [7.317, 1.614, 16.175], [4.427, 1.547, 15.886], [2.468, 1.034, 18.431], [8.481, 0.439, 10.096], [9.386, 9.119, 11.742], [5.818, 9.977, 17.129]]}, "structure_after_r2SCAN": {"cell_angstrom": [10.5, 10.5, 30.0], "elements": "Si O O O O O O Si O Si O O Si O Si Si O O O O O O O Si O Si Si Si O Si O O Si O Si O O O Si Si O O O O O O Si Si O O O O O O Si Si O O O O O Si Si O O O O Si O Si O Si Hf O O Hf O O Hf Hf Hf O O Hf O O Hf O O O O O O Hf Hf O O Hf O O O O O O O O Hf O O Hf O O Hf Hf O O Hf O O O O O O Hf O Hf O O O Hf O O O Hf Hf Hf Hf O O O O O Hf Hf Ta O O O O P P O P O O O P Ta O P P O O O O O O O O O O O", "tags": "1110101010101110100110010101011000111110100101100001110011010011010000012111122211122211212122121112111211122212212212112221211112122121212122221111111111111111111111111111", "positions_angstrom": [[8.362, 1.999, 10.495], [2.392, 9.892, 11.584], [1.883, 8.565, 14.215], [4.388, 4.452, 5.979], [2.476, 0.54, 13.806], [7.135, 4.186, 5.912], [1.693, 2.062, 11.861], [8.097, 5.47, 6.288], [7.452, 2.149, 11.903], [2.338, 1.19, 5.724], [6.001, 1.42, 9.739], [5.652, 2.505, 7.356], [3.907, 7.43, 8.608], [7.64, 5.721, 10.259], [1.788, 5.705, 11.863], [0.326, 8.301, 8.348], [7.16, 8.422, 10.483], [5.387, 7.601, 7.957], [7.51, 8.94, 6.89], [4.208, 1.384, 11.795], [9.84, 7.761, 14.494], [2.685, 3.723, 7.691], [7.8, 0.941, 7.481], [0.735, 2.957, 10.894], [9.202, 10.196, 5.335], [4.689, 2.156, 10.418], [0.176, 9.542, 5.666], [0.071, 6.286, 17.567], [9.549, 5.746, 5.587], [2.711, 0.847, 12.156], [1.77, 7.233, 11.38], [5.148, 8.707, 5.695], [6.307, 1.23, 8.128], [0.181, 9.492, 7.28], [2.348, 8.582, 10.605], [4.996, 3.74, 10.638], [9.351, 8.398, 9.14], [2.774, 7.797, 7.631], [7.462, 4.738, 8.974], [5.132, 10.328, 5.951], [9.74, 2.477, 11.177], [1.743, 5.409, 5.751], [5.978, 4.854, 8.193], [3.287, 5.146, 11.915], [0.517, 6.892, 7.558], [3.456, 1.898, 9.427], [4.431, 5.294, 10.75], [0.481, 6.482, 5.984], [0.49, 7.967, 5.198], [2.345, 2.781, 5.266], [3.814, 0.568, 5.406], [3.845, 5.912, 9.397], [3.818, 8.366, 10.017], [0.875, 4.557, 11.172], [2.765, 4.144, 6.121], [6.256, 7.944, 6.626], [7.885, 3.187, 9.465], [5.498, 6.344, 11.401], [8.501, 5.274, 7.863], [8.608, 0.34, 13.324], [6.557, 0.323, 5.288], [7.849, 10.387, 6.219], [6.974, 6.924, 11.131], [1.212, 8.905, 9.552], [1.267, 0.123, 5.094], [0.979, 2.612, 9.35], [5.297, 0.058, 7.577], [2.272, 2.344, 8.437], [1.971, 1.234, 7.307], [5.749, 4.013, 6.802], [7.004, 6.656, 6.008], [8.598, 9.234, 10.276], [9.616, 1.857, 24.563], [9.661, 3.894, 20.968], [1.744, 2.936, 21.045], [6.008, 5.448, 20.812], [6.871, 10.076, 21.237], [3.218, 3.606, 24.989], [1.775, 7.105, 23.468], [4.366, 5.354, 24.556], [10.288, 5.738, 20.933], [3.506, 6.237, 17.854], [9.032, 6.015, 17.896], [9.614, 5.357, 24.571], [5.616, 5.355, 22.971], [5.658, 0.104, 24.937], [3.127, 1.486, 20.322], [0.82, 5.867, 19.039], [8.466, 7.108, 24.998], [3.509, 4.195, 16.453], [8.469, 0.113, 24.998], [4.288, 6.84, 20.737], [8.467, 3.605, 24.993], [4.364, 8.852, 24.561], [8.382, 9.254, 20.283], [0.365, 8.85, 22.986], [2.303, 8.644, 19.386], [1.271, 9.662, 17.772], [1.512, 6.969, 21.302], [0.409, 3.608, 24.936], [6.908, 7.145, 21.364], [0.737, 7.744, 17.091], [4.029, 2.723, 19.08], [2.893, 8.853, 23.174], [9.411, 2.734, 16.507], [9.501, 7.568, 20.859], [2.725, 6.774, 19.553], [8.145, 1.858, 23.174], [0.409, 0.107, 24.936], [7.031, 7.107, 23.464], [-0.054, 0.5, 16.963], [3.217, 7.105, 24.988], [9.616, 8.856, 24.573], [3.297, 2.349, 17.282], [8.144, 8.859, 23.187], [2.89, 5.355, 23.172], [5.742, 0.077, 15.332], [0.372, 1.856, 22.98], [1.604, 0.254, 21.321], [5.311, 5.911, 16.167], [0.364, 5.36, 22.984], [2.896, 1.854, 23.179], [5.658, 3.612, 24.936], [5.264, 8.838, 20.973], [3.218, 0.103, 24.992], [0.756, 9.0, 20.867], [4.234, 9.449, 14.526], [7.174, 7.724, 17.036], [2.95, 6.464, 15.464], [7.032, 0.108, 23.47], [1.27, 2.66, 16.971], [8.143, 5.358, 23.183], [5.657, 7.101, 24.932], [7.105, 5.714, 17.205], [7.029, 3.608, 23.464], [-0.091, 2.07, 20.918], [4.364, 1.855, 24.568], [6.068, 8.344, 19.181], [5.618, 1.861, 22.986], [7.89, 9.722, 18.372], [0.408, 7.107, 24.946], [5.619, 8.851, 22.979], [1.78, 3.605, 23.463], [1.781, 0.104, 23.465], [1.043, 6.878, 14.884], [0.448, 5.542, 16.163], [7.357, 3.946, 16.182], [7.651, 7.152, 12.643], [9.554, 0.089, 21.122], [7.993, 2.624, 15.832], [7.652, 1.495, 13.269], [8.263, 2.636, 14.266], [-0.009, 1.962, 17.368], [7.113, 9.181, 14.566], [1.176, 5.813, 13.412], [-0.151, 9.327, 19.158], [3.838, 5.679, 16.431], [8.504, 8.635, 13.442], [6.249, 1.243, 13.763], [6.7, 8.89, 17.878], [2.754, 9.758, 14.642], [6.323, 5.325, 18.862], [2.362, 10.023, 16.099], [4.203, -0.089, 20.789], [10.169, 2.115, 18.852], [6.846, 3.857, 21.4], [7.305, 1.369, 16.238], [4.441, 1.4, 16.103], [2.344, 0.788, 18.598], [8.442, 0.395, 10.121], [9.302, 9.018, 11.751], [5.661, 9.71, 17.171]]}, "run_times": ["melt and quench of 2 cells with the learned potential PET-MAD, 64 runs (172 atoms): 2,113 to 5,304 s each on 4 vCPUs (AMD EPYC, Intel Xeon).", "r²SCAN relaxation, 128 runs (172 atoms): 117 to 1,075 s each on 16 vCPUs (AMD EPYC, Intel Xeon).", "HSE06 single point, 4 runs (172 atoms): 440 to 732 s each on 16 vCPUs (AMD EPYC, Intel Xeon)."]}